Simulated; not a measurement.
{"formula": "Y6Au5Zn", "space_group": "Cmmm", "property": "electric field gradients and quadrupole couplings", "method": {"name": "r²SCAN", "program": "dft", "known_error": "In our tests on 74 crystals, 83 quadrupole couplings of various elements lay typically 10% from the measured ones, and within 25% four times in five, though small ones can be far off."}, "notes": ["Spin–orbit coupling is left out, which can move the gradients at and beside Au. In our tests it moved some heavy elements' by next to nothing, and Bi's in Bi₂Se₃ by over half."], "caution": "Some of these results are doubtful; see the notes after them.", "structure": {"cell": {"a": 5.053, "b": 15.28, "c": 7.149}, "sites": [["Y", "4k", 0, 0, 0.2457], ["Y", "8n", 0, 0.3324, 0.2512], ["Au", "2b", 0.5, 0, 0], ["Au", "4i", 0, 0.1703, 0], ["Au", "4j", 0, 0.1541, 0.5], ["Zn", "2c", 0.5, 0, 0.5]], "relaxed_in": "r²SCAN", "starting_structure": "a calculated one from the Alexandria database"}, "values": {"sites": null}, "ground_state": {"method": "r²SCAN", "program": "dft", "energy_above_hull_meV_per_atom": 30, "magnetic_order": "none"}, "notes_on_the_results": {"notes": ["The gradients are for atoms at rest. Vzz is the tensor's principal value of largest size, in 10²¹ V/m², and η its asymmetry. C_Q is the size of eQVzz/h, for ¹⁹⁷Au, which has spin 3/2 and Q = +547 mb (Stone, IAEA, INDC(NDS)-0833, 2021). A site's number counts its element's sites in the structure's order. None is given as a value, since a gradient at Au didn't settle.", "At Au1, Vzz = −8.75 along c and η = 0.72, so ¹⁹⁷Au has C_Q = 116 MHz and its NQR line at 62.7 MHz.", "The gradient at Au2 didn't settle, since its Vzz of about −1.14 changes by 0.47 on a coarser mesh of k-points.", "At Au3, Vzz = −6.02 along a and η = 0.76, so ¹⁹⁷Au has C_Q = 79.6 MHz and its NQR line at 43.5 MHz. A coarser mesh of k-points changes it by 8%.", "By Löwdin's projections, Au1's d orbitals hold 9.59 electrons, and dxy + dx²−y² − (dxz + dyz)/2 − dz² is 0.00, with z along the axis of Vzz; Au3's d orbitals hold 9.59 electrons, and dxy + dx²−y² − (dxz + dyz)/2 − dz² is 0.00, with z along the axis of Vzz. These counts move charge from anions to cations, so they compare only between sites with like neighbours, and to about 0.03 electron. A positive imbalance makes Vzz more positive, but uneven p orbitals, which aren't counted, often outweigh it.", "Vzz at other sites: Y1 −1.46, Y2 +1.71, Zn −1.19 (with η = 0.83, so of unsure sign).", "At another element's site that isn't called unsure, a coarser mesh of k-points may change the gradient by up to a quarter, or by 0.04 × 10²¹ V/m² where it is small."]}, "run_times": {"this_property": ["r²SCAN single point with electric field gradients, 2 runs (12 atoms, 800 eV cutoff): 31 s (320 k-points) and 65 s (648 k-points) on 16 vCPUs (AMD EPYC).", "r²SCAN single point (12 atoms, 320 k-points): 17 s on 16 vCPUs (AMD EPYC).", "Together these used 30 vCPU-minutes."]}}